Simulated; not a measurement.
{"fragment": "Si2H6", "formula": "Si2H6", "covered_by": "hfac*, 3 in the cell, or 1.9 a nm²", "abbreviations": {"hfac": "hexafluoroacetylacetonate, C5HO2F6"}, "face": "Ir(111)", "about": "Part of a network of reactions for the thermal atomic layer deposition of Ir on itself. The slab was cut from the crystal at rev-vdW-DF2's lattice (a = 3.859 Å), and is 11.1 Å thick, with its lowest 67% of atoms held. In rev-vdW-DF2's tests of this slab with Cl, CO and an adatom, a finer k-mesh than the energies' moved an energy of adsorption by up to 0.02 eV (1.0%), a wider cell (where the site was the same) by 0.05 eV (2.3%), and more held layers by 0.06 eV (2.9%), where the percentages are of those energies' mean size.", "method": "Plane-wave PAW DFT in our DFT code. rev-vdW-DF2 made the structures and vibrations, from starts that learned potentials proposed, and r²SCAN+rVV10, optB88-vdW and RPBE are single points on those structures. optB88-vdW is close kin to rev-vdW-DF2, so their agreement shows little. RPBE has no dispersion, so it binds large fragments too weakly, to the slab and to each other. A star marks what is adsorbed. Energies are electronic, with no zero-point energy unless they say so. PET-MAD ran with D3 dispersion. The slab is Ir150, with its lowest 100 atoms held, in a cell of 1.61 nm² by 32.5 Å, with a dipole correction. Its k-mesh is 2×2 shifted for structures and 3×3 shifted for energies, which are extrapolated from a Gaussian smearing of 0.2 eV. Each energy had a search for lower electronic states. rev-vdW-DF2's also tested for a magnet, and the other methods have spin only where it found one. In a bond or a structure the slab's atoms are marked (s) and the layer's (l), and z is from the slab's highest atom under the layer alone. Atoms count as bonded within 1.22 times the sum of their covalent radii plus 0.1 Å, and hollows of different stacking aren't told apart. Wavenumbers are with the slab held still, so by the reduced mass the stretch of a bond to one of its atoms is too low, by up to about half where that atom is much the lighter. The layer is held still too, so the stretch of a heavy atom's bond to one of its light atoms can be several times too low. The layer's copies are spectators, and whatever the equation names is added to them. Every structure has that same count, which stay whole on the slab but are arranged anew, and its energy is taken against the layer alone, as its own search arranged it, which needn't be the lowest way. What is added can squeeze the spectators into the rest of a small cell, which can cost more than on a wide face at this coverage. Only a metal atom that is added, bare or in a complex, may bond to spectators, and not if one of its ligands is their like. Any other bond to one counts as another species, and so as another step. Whether such a layer would form, or last at a process's temperature, isn't tested here.", "the_layer_alone_in_rev-vdW-DF2": {"copies_by_their_bonds": {"C to 1 Ir (×2); O to 1 Ir (×2)": 3}}, "known_errors": ["Against 9 binding energies of H, O and small molecules on Ru, Rh and Ir, derived from measurements, the mean absolute error was 0.33 eV (29% of the mean size) in rev-vdW-DF2, 0.49 (43%) in r²SCAN+rVV10, 0.33 (29%) in optB88-vdW and 0.29 (25%) in RPBE. In rev-vdW-DF2, all of them were too strong. RPBE's error is mostly that of NH₃ and two alkanes, which it binds too weakly or not at all. In rev-vdW-DF2, 7 differences between them of over 0.2 eV (0.61 on average) were 25% off, and 100% had the right sign. So rev-vdW-DF2 missed our pass mark (0.2 eV and 25%, with differences under 50% off and 85% right in sign). Trends between faces are barely tested. No measured case had a halogen, a precursor or a large ligand, or was on Mo or a compound.", "That check is of clean faces. Among spectators only two values were checked, water's binding among O on Ru and CO's barrier to burning among O on Rh (with 0.44 of a layer, against the measured 0.5), and the mean absolute error was 0.18 eV (20% of the mean size) in rev-vdW-DF2, 0.33 (37%) in r²SCAN+rVV10, 0.18 (21%) in optB88-vdW and 0.27 (30%) in RPBE. These are too few for a pass.", "A lower arrangement may exist. A fragment that is no step's reactant has seldom had such a start.", "Of 161 random states and tops on covered faces, a search twice as long from another seed found one lower by over 0.1 eV for 29 (18%), by 1.12 eV at most, and only a higher one for 25. It found one for 1 of the 2 that had none.", "In 14 random cases with no spin in the narrower cells, VASP's r²SCAN+rVV10 gave the saddles' heights over their two ends within 0.008 eV of this program's on average (1.0% of their mean size), and 0.04 eV at worst."], "search": "The learned potential PET-MAD relaxed 56 starts, and then 32 changes to the lowest. The starts brought the free molecule down onto the layer or into a hole in it, so a lower form may lie behind a barrier. Some were set aside, as it broke up (37 starts). Another learned potential relaxed the lowest again. DFT relaxed 4 of the proposed structures.", "reaction": "Si2H6(g) → Si2H6*", "its_energy_eV": {"covered": {"rev-vdW-DF2": -0.34, "r²SCAN+rVV10": -0.38, "optB88-vdW": -0.49, "RPBE": 0.25, "range": "0.74 eV, 203% of their mean size (0.15 eV without RPBE)", "signs": "differ, but only by RPBE's"}}, "in_rev-vdW-DF2": {"bonded": "it lies clear of the slab", "bonds_to_the_slab_Å": "none, and the nearest contact is 4.09 Å", "own_bonds_Å": {"Si1–H2": 1.49, "Si1–H3": 1.49, "Si1–H4": 1.49, "Si1–Si5": 2.35, "Si5–H6": 1.49, "Si5–H7": 1.5, "Si5–H8": 1.49}, "bader_charge_e": 0.05, "bader_charges_e": {"Si1": 1.96, "H2": -0.64, "H3": -0.64, "H4": -0.65, "Si5": 1.92, "H6": -0.64, "H7": -0.64, "H8": -0.63}, "work_function_eV": {"the_layer_alone": 6.14, "with_it": 6.15}, "wavenumbers_cm-1": "35 45 49 61 77 111 172 362 380 420 607 615 818 889 908 913 923 927 2146 2154 2156 2160 2168 2171", "to_the_nearest_spectators_Å": ["Si5–F(l) 3.48", "Si5–F(l) 3.51", "Si5–F(l) 3.58"], "structure_Å": "Si1 0.00 0.00 6.79; H2 0.25 1.46 6.92; H3 1.28 -0.68 6.45; H4 -0.49 -0.52 8.10; Si5 -1.61 -0.40 5.13; H6 -2.81 0.47 5.35; H7 -2.05 -1.83 5.16; H8 -1.07 -0.11 3.77; F(l) -4.88 -1.20 4.26; F(l) 0.84 -2.76 4.26; F(l) -0.63 2.93 4.26"}, "notes": ["On the clean face it relaxed to SiH2* + SiH* + 3 H*.", "Some of the clean face's values are from a cell of another width."], "doubts": ["Some of these results are doubtful; see the notes after them."], "notes_on_the_results": {"doubts": ["In rev-vdW-DF2 1 of 4 starts of Si2H6* didn't stay as they were. The lowest of those became SiH3Si* + 3 H*, 3.02 eV below the given state, which may be short-lived.", "On PET-MAD 37 of 56 starts of Si2H6* broke up, so it may split where it reaches the slab, as most of those starts put it in a ready hole in the layer. Its state is only the lowest that stayed whole."]}, "run_times": ["a search for a fragment's layers with the learned potential PET-MAD (234 atoms): 5,997 s on 16 vCPUs (AMD EPYC).", "anneals by molecular dynamics, and relaxations with a learned potential, and not DFT (192 atoms): 169 s on one shared H100.", "relaxations with a learned potential, and not DFT, 2 runs (192 to 200 atoms): 2 to 3 s each on one shared H100.", "rev-vdW-DF2 relaxation of a slab in our DFT code, 8 runs (192 to 200 atoms): 476 to 1,168 s each on 16 vCPUs (AMD EPYC).", "a run of our DFT code that needed more memory, 2 runs (192 to 200 atoms): 425 to 605 s each on 16 vCPUs (AMD EPYC, Intel Xeon).", "a run of our DFT code that needed more memory (192 atoms): 1,212 s on 32 vCPUs (AMD EPYC).", "rev-vdW-DF2 single point on a slab in our DFT code, with a search for lower electronic states (192 atoms): 1,584 s on 60 vCPUs (Intel Xeon).", "a search for a fragment's poses with the learned potential PET-MAD (158 atoms): 569 s on 16 vCPUs (AMD EPYC).", "a search for a fragment's poses among spectators with the learned potential PET-MAD (200 atoms): 980 s on 16 vCPUs (AMD EPYC).", "r²SCAN+rVV10 single point on a slab in our DFT code, with a search for lower electronic states, 2 runs (192 to 200 atoms): 1,747 to 2,690 s each on 16 vCPUs (AMD EPYC, Intel Xeon).", "optB88-vdW single point on a slab in our DFT code, with a search for lower electronic states, 2 runs (192 to 200 atoms): 277 to 471 s each on 16 vCPUs (AMD EPYC).", "RPBE single point on a slab in our DFT code, with a search for lower electronic states, 2 runs (192 to 200 atoms): 273 to 486 s each on 16 vCPUs (AMD EPYC, Intel Xeon).", "rev-vdW-DF2 single point on a slab in our DFT code, with a search for lower electronic states (192 atoms): 143 s on 16 vCPUs (AMD EPYC).", "rev-vdW-DF2 single point on a slab in our DFT code, with a search for lower electronic states (200 atoms): 1,765 s on 32 vCPUs (AMD EPYC).", "rev-vdW-DF2 force constants of an adsorbate by finite differences in our DFT code, 2 runs (200 atoms): 1,981 to 3,022 s each on 16 vCPUs (Intel Xeon)."]}